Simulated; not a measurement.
{"material": "amorphous Sc₀.₉Sr₀.₁O₁.₄₅ on Si", "family": "amorphous insulators on silicon, germanium and other cubic channels", "design": {"channel": "Si", "host": "Sc", "guest": "Sr", "share": 0.1, "nitrogen": 0}, "what": "one cell of amorphous Sc₀.₉Sr₀.₁O₁.₄₅", "formula": "Sc38Sr4O61", "method": "Quenched from the melt with the learned potential PET-MAD, which also gave the vibrations, and relaxed with its cell in r²SCAN (our DFT code). The gap with vibrations is from one snapshot, so its difference from the gap at rest is noisy. A gap is at Γ. It passes over one filled level for every 20 anions, and up to as many empty ones that are spread over fewer than ten atoms. Our DFT code is version 0.2.0, and VASP is version 6.6.1, in our patched build r10. PET-MAD gives forces in two ways, as the gradient of its energy and by a quicker direct prediction, which needn't agree with it. This cell was quenched with the gradient, and the glasses in the method's own check against measurements with the direct forces. The optical permittivity is from r²SCAN in VASP.", "check_against_measurements": {"summary": "This method failed its check, against internal photoemission from one group on 12 channels and photoemission from seven groups on silicon. Between channels, a change in the insulator's conduction edge over the channel's valence edge was 0.68 eV off (root mean square), where 0.5 was allowed and predicting no change gives 0.70. A change of insulator was 0.69 eV off for electrons, against 0.64, and 0.87 for holes, against 0.92. Without silica, both were about twice as far off as predicting no change. Against internal photoemission, the conduction edges of insulators other than silica lay 0.5 eV too low on silicon, on average, and 0.5 eV too high on germanium. Barriers for holes were 0.7 eV too high on average, and Al₂O₃'s and HfO₂'s on silicon 0.9 to 2.3 eV too high. Nine of the alloy channels weren't compared, SiGe among them. The channel's gap, which the barrier for electrons subtracts, is unchecked, as are the density, the permittivity and the bonds.", "properties": {}}, "caveats": ["By our own rule, a cell is partly crystallised if its cations' strongest Bragg peak is over half a perfect crystal's. Glassy ones have 0.15 to 0.4 of it, and some lie between.", "The hybrid's gaps of these glasses can miss those of real films by about 2 eV either way. Silica's is 9.9 eV against a measured 8.9 (Afanas'ev and Stesmans, 2000)."], "quench_ps": 13.8, "partly_crystallised": false, "density_g_cm3": 3.812, "optical_permittivity_zz": 4.116, "gap_ev": {"r2scan": 4.299, "hse06": 5.506, "dielectric_dependent_pbe0": 6.197, "dielectric_dependent_pbe0_with_vibrations": 5.961}, "cations": {"Sc": {"anions_around": 5.763, "median_bond_angstrom": 2.1}, "Sr": {"anions_around": 7.75, "median_bond_angstrom": 2.56}}, "largest_force_left_ev_angstrom": 0.023, "structure_from_learned_potential": {"lattice_angstrom": [[10.931, 0.0, 0.0], [0.0, 10.931, 0.0], [0.0, 0.0, 10.931]], "sites_fractional": [["O", 0.791, 0.508, 0.0876], ["Sc", 0.5898, 0.606, 0.315], ["Sc", 0.6553, 0.3284, 0.7961], ["Sc", 0.1341, 0.5311, 0.0826], ["O", 0.7777, 0.6843, 0.9056], ["O", 0.2376, 0.8218, 0.2703], ["Sr", 0.0625, 0.4766, 0.3676], ["Sc", 0.371, 0.5368, 0.9137], ["Sc", 0.8042, 0.8264, 0.7626], ["Sc", 0.8369, 0.1222, 0.8695], ["O", 0.6741, 0.9929, 0.1698], ["O", 0.2994, 0.4319, 0.7835], ["Sc", 0.4497, 0.7919, 0.7888], ["Sc", 0.2966, 0.0127, 0.6888], ["O", 0.6661, 0.4464, 0.3895], ["O", 0.6714, 0.7143, 0.1707], ["O", 0.2636, 0.6491, 0.0272], ["O", 0.8789, 0.8966, 0.6078], ["Sc", 0.282, 0.2248, 0.409], ["O", 0.7789, 0.4555, 0.7502], ["Sc", 0.1462, 0.3301, 0.8575], ["Sc", 0.086, 0.2205, 0.152], ["O", 0.0461, 0.4267, 0.7349], ["O", 0.0614, 0.0485, 0.2327], ["O", 0.6243, 0.8726, 0.7193], ["Sc", 0.9926, 0.2855, 0.6158], ["O", 0.8922, 0.8572, 0.1431], ["Sc", 0.5957, 0.863, 0.0663], ["O", 0.1726, 0.6987, 0.5063], ["Sc", 0.7943, 0.2829, 0.3547], ["O", 0.6405, 0.9366, 0.468], ["O", 0.6618, 0.2019, 0.4605], ["Sc", 0.0338, 0.0591, 0.4208], ["O", 0.4313, 0.8631, 0.1401], ["O", 0.2854, 0.4005, 0.0187], ["O", 0.5101, 0.2123, 0.8658], ["O", 0.534, 0.7145, 0.936], ["Sc", 0.2881, 0.9821, 0.1751], ["O", 0.0176, 0.6393, 0.1925], ["Sr", 0.7962, 0.8238, 0.3547], ["O", 0.4874, 0.54, 0.1609], ["Sc", 0.3562, 0.3938, 0.1923], ["Sc", 0.0152, 0.0013, 0.6965], ["O", 0.021, 0.8681, 0.3964], ["Sr", 0.3178, 0.5714, 0.6041], ["O", 0.2099, 0.296, 0.2569], ["Sc", 0.5501, 0.7924, 0.5352], ["O", 0.7456, 0.2643, 0.9464], ["O", 0.5635, 0.4775, 0.8953], ["Sc", 0.0035, 0.749, 0.5522], ["O", 0.8489, 0.0782, 0.3632], ["O", 0.4391, 0.1178, 0.6335], ["Sc", 0.7586, 0.0619, 0.5406], ["O", 0.1574, 0.9416, 0.8125], ["O", 0.3017, 0.6863, 0.8014], ["O", 0.9199, 0.6264, 0.451], ["O", 0.3783, 0.8604, 0.6], ["O", 0.2486, 0.5353, 0.2414], ["O", 0.7219, 0.1464, 0.7173], ["Sc", 0.569, 0.0493, 0.7669], ["O", 0.6749, 0.6783, 0.4562], ["O", 0.1394, 0.8679, 0.0484], ["O", 0.9462, 0.3161, 0.2436], ["O", 0.6657, 0.015, 0.9336], ["O", 0.5181, 0.6578, 0.6708], ["Sc", 0.8535, 0.0422, 0.1816], ["Sc", 0.5403, 0.3374, 0.4735], ["Sc", 0.0601, 0.8226, 0.2186], ["Sc", 0.8543, 0.3381, 0.0797], ["O", 0.409, 0.9722, 0.8444], ["O", 0.114, 0.2366, 0.4839], ["Sc", 0.7853, 0.538, 0.5261], ["Sc", 0.8783, 0.6758, 0.0704], ["O", 0.3494, 0.3507, 0.5308], ["Sc", 0.3925, 0.2898, 0.7012], ["O", 0.7275, 0.2315, 0.1838], ["Sc", 0.9341, 0.569, 0.7925], ["O", 0.2031, 0.1147, 0.0406], ["O", 0.0265, 0.7237, 0.7391], ["Sc", 0.3492, 0.6927, 0.2005], ["Sr", 0.5347, 0.07, 0.3242], ["O", 0.9333, 0.1178, 0.574], ["Sc", 0.6255, 0.5777, 0.0411], ["O", 0.8848, 0.3766, 0.4976], ["O", 0.554, 0.3786, 0.653], ["O", 0.9326, 0.1309, 0.0398], ["O", 0.0429, 0.3635, 0.0185], ["O", 0.4456, 0.1142, 0.1025], ["O", 0.2577, 0.1883, 0.7912], ["Sc", 0.1533, 0.7527, 0.8857], ["O", 0.0051, 0.1768, 0.7936], ["O", 0.9131, 0.9518, 0.8522], ["O", 0.0227, 0.6204, 0.9531], ["Sc", 0.0697, 0.0087, 0.964], ["Sc", 0.25, 0.853, 0.4555], ["Sc", 0.654, 0.5991, 0.7768], ["O", 0.3075, 0.0425, 0.3514], ["O", 0.1538, 0.9822, 0.5652], ["O", 0.445, 0.7003, 0.3781], ["Sc", 0.6194, 0.1531, 0.0498], ["O", 0.8021, 0.663, 0.6706], ["O", 0.4459, 0.2877, 0.3205], ["Sc", 0.3595, 0.1297, 0.9404]]}, "structure_after_r2scan": {"lattice_angstrom": [[11.085, 0.281, -0.131], [0.281, 10.703, -0.157], [-0.131, -0.157, 11.152]], "sites_fractional": [["O", 0.7858, 0.5346, 0.086], ["Sc", 0.5694, 0.6144, 0.3223], ["Sc", 0.6433, 0.3366, 0.8065], ["Sc", 0.1322, 0.5141, 0.075], ["O", 0.8045, 0.7021, 0.8918], ["O", 0.2406, 0.8227, 0.2526], ["Sr", 0.0611, 0.4864, 0.3661], ["Sc", 0.3636, 0.515, 0.9187], ["Sc", 0.82, 0.825, 0.7516], ["Sc", 0.8508, 0.14, 0.8641], ["O", 0.6746, 0.013, 0.1703], ["O", 0.2905, 0.4256, 0.7823], ["Sc", 0.45, 0.785, 0.7986], ["Sc", 0.2973, 0.0051, 0.6907], ["O", 0.6572, 0.4521, 0.3955], ["O", 0.6206, 0.7328, 0.1881], ["O", 0.2625, 0.635, 0.035], ["O", 0.8847, 0.8973, 0.5993], ["Sc", 0.2884, 0.2166, 0.4187], ["O", 0.7788, 0.4532, 0.7866], ["Sc", 0.1484, 0.3188, 0.8578], ["Sc", 0.0806, 0.2162, 0.1482], ["O", 0.0465, 0.4168, 0.7304], ["O", 0.0702, 0.0373, 0.2304], ["O", 0.6371, 0.8721, 0.7225], ["Sc", 0.0004, 0.289, 0.6039], ["O", 0.8797, 0.8525, 0.1508], ["Sc", 0.5822, 0.8888, 0.0638], ["O", 0.1811, 0.6867, 0.4905], ["Sc", 0.7966, 0.2857, 0.3558], ["O", 0.6455, 0.946, 0.4782], ["O", 0.6692, 0.208, 0.4613], ["Sc", 0.0352, 0.0528, 0.4192], ["O", 0.4211, 0.9664, 0.1074], ["O", 0.2701, 0.3823, 0.009], ["O", 0.505, 0.2179, 0.8544], ["O", 0.5577, 0.7335, 0.9428], ["Sc", 0.2682, 0.0056, 0.1994], ["O", 0.0256, 0.6358, 0.1823], ["Sr", 0.7911, 0.8225, 0.3505], ["O", 0.4772, 0.528, 0.1679], ["Sc", 0.3666, 0.3493, 0.1841], ["Sc", 0.0195, 0.9981, 0.6918], ["O", 0.015, 0.8648, 0.3847], ["Sr", 0.3313, 0.571, 0.613], ["O", 0.2345, 0.2328, 0.2423], ["Sc", 0.566, 0.806, 0.5618], ["O", 0.745, 0.2706, 0.9533], ["O", 0.5553, 0.4892, 0.9055], ["Sc", 0.0187, 0.756, 0.5388], ["O", 0.8557, 0.086, 0.3579], ["O", 0.4342, 0.1059, 0.6325], ["Sc", 0.7629, 0.0691, 0.5475], ["O", 0.16, 0.9285, 0.8069], ["O", 0.3116, 0.6786, 0.8147], ["O", 0.9157, 0.639, 0.447], ["O", 0.3838, 0.8469, 0.6052], ["O", 0.2387, 0.498, 0.2369], ["O", 0.7235, 0.1443, 0.7235], ["Sc", 0.5706, 0.0507, 0.772], ["O", 0.6646, 0.6905, 0.4529], ["O", 0.0915, 0.8435, 0.0253], ["O", 0.952, 0.3225, 0.2436], ["O", 0.6411, 0.0188, 0.943], ["O", 0.5316, 0.6582, 0.6818], ["Sc", 0.8534, 0.0432, 0.1791], ["Sc", 0.5409, 0.3427, 0.4816], ["Sc", 0.0586, 0.8233, 0.2116], ["Sc", 0.8522, 0.3546, 0.084], ["O", 0.4139, 0.9691, 0.8384], ["O", 0.1156, 0.2313, 0.4733], ["Sc", 0.7824, 0.5518, 0.5139], ["Sc", 0.894, 0.6832, 0.0513], ["O", 0.3461, 0.3493, 0.5367], ["Sc", 0.3908, 0.28, 0.7045], ["O", 0.7375, 0.2516, 0.1854], ["Sc", 0.9343, 0.5605, 0.7841], ["O", 0.2032, 0.1029, 0.0354], ["O", 0.022, 0.7196, 0.7278], ["Sc", 0.3238, 0.6509, 0.2095], ["Sr", 0.5387, 0.0683, 0.3278], ["O", 0.9379, 0.1213, 0.5727], ["Sc", 0.609, 0.5903, 0.0593], ["O", 0.8872, 0.385, 0.4951], ["O", 0.546, 0.3758, 0.6597], ["O", 0.9344, 0.1244, 0.0401], ["O", 0.0338, 0.3542, 0.0198], ["O", 0.4594, 0.214, 0.0913], ["O", 0.2636, 0.1765, 0.7981], ["Sc", 0.1464, 0.7402, 0.8759], ["O", 0.0144, 0.1733, 0.7962], ["O", 0.9131, 0.9607, 0.8399], ["O", 0.0309, 0.601, 0.9388], ["Sc", 0.0721, 0.0048, 0.9517], ["Sc", 0.2761, 0.8346, 0.446], ["Sc", 0.6666, 0.6097, 0.7973], ["O", 0.32, 0.0257, 0.3746], ["O", 0.1516, 0.9638, 0.5626], ["O", 0.4166, 0.6941, 0.3813], ["Sc", 0.6289, 0.1732, 0.0541], ["O", 0.795, 0.6499, 0.6679], ["O", 0.4454, 0.2806, 0.3375], ["Sc", 0.3683, 0.1196, 0.9564]]}, "run_times": ["r²SCAN and HSE06 on the channel's crystal in our DFT code (8 atoms): 26 s on 16 vCPUs (Intel Xeon).", "melt and quench of the insulator on the channel with PET-MAD, 10 runs (224 atoms): 611 to 2,261 s each on 16 vCPUs (AMD EPYC, Intel Xeon).", "r²SCAN relaxation of the stack in our DFT code, 10 runs (224 atoms): 129 to 383 s each on 16 vCPUs (AMD EPYC, Intel Xeon).", "melt, quench and vibrations of the glass with PET-MAD, on its energy's gradient, 6 runs (103 atoms): 3,755 to 3,875 s each on 4 vCPUs (AMD EPYC).", "r²SCAN relaxation of the glass in our DFT code, 6 runs (103 atoms): 94 to 370 s each on 16 vCPUs (AMD EPYC, Intel Xeon).", "levels of the glass in our DFT code, once with HSE06 and twice with dielectric-dependent PBE0, 6 runs (103 atoms): 201 to 324 s each on 16 vCPUs (AMD EPYC)."]}